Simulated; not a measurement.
{"formula": "Ni5SnS", "space_group": "P4/mmm", "property": "optical response and colour of a metal", "method": {"name": "r²SCAN", "program": "dft", "known_error": "In our tests on 21 metals, its reflectance near 633 nm missed the measured one by 4 percentage points in the median, but by 19 to 28 in copper, TiN and AuAl₂, and in an earlier test by 38 in VN."}, "notes": ["The spectrum is that of independent particles, without local fields or spin–orbit coupling. The free electrons' damping isn't calculated, but taken as 0.1 eV. The transitions between bands are smeared by 0.1 eV, and their lifetimes, which would smooth peaks and dips, are left out.", "A reflectance is a flat surface's at normal incidence, and the colour is that of its mirror reflection in daylight. They and ε are means over polarisations. The film is free-standing and has that mean ε, and the sunlight is AM1.5G. The sphere is far smaller than the wavelength, and a value for a range is a mean over photon energy.", "These are the figures of the magnetic order that is given, and can change much with that order. The plasma energy and colour can be far off if the moments are false.", "The lowest plasmon is taken as the first energy at which ε₁ rises through zero with an ε₂ under 2, or under 5 if that zero is sharp. The strongest peak of energy loss can lie far higher. Over 8 eV ε₁ often grazes zero, so the plasmon can be many eV wide, and another zero could have counted. Its energy hasn't been tested against measurement."], "caution": "The crystal's structure or ground state is in some doubt; see the notes after the results.", "values": {"unscreened_plasma_energy_of_free_electrons_eV": 4.01, "least_unscreened_plasma_energy_over_polarisations_eV": 3.81, "polarisation_of_plasmon_and_onset": "none, as they are those of the mean ε", "lowest_plasmon_eV": 19.36, "interband_onset_eV": null, "reflectance_percent": {"450 nm": 48, "550 nm": 57, "633 nm": 59, "650 nm": 59}, "permittivity_at_633_nm": {"ε1": -5.7, "ε2": 19}, "interband_ε2": {"0.5 eV": 50, "0.75 eV": 48, "1 eV": 38, "1.25 eV": 27, "1.5 eV": 27, "2 eV": 18, "3 eV": 8.1, "5 eV": 7.8}, "plasmonic_quality_−ε1/ε2_at_633_nm": 0.29, "colour_CIELAB": {"L*": 80, "a*": -1, "b*": 8, "C*": 9}, "sunlight_absorbed_by_an_opaque_piece_percent": 41, "daylight_through_a_10_nm_film_percent": 28, "width_of_hyperbolic_range_eV": 0.0, "absorption_of_a_small_sphere_in_water_um2_per_um3": {"400 to 700 nm": 22, "700 to 1350 nm": 5.2}, "mean_interband_ε2_from_800_to_2500_nm": 37}, "structure": {"cell": {"a": 3.681, "c": 6.309}, "sites": [["Ni", "1a", 0, 0, 0], ["Ni", "4i", 0, 0.5, 0.2974], ["Sn", "1c", 0.5, 0.5, 0], ["S", "1b", 0, 0, 0.5]], "relaxed_in": "r²SCAN", "starting_structure": "a calculated one from the Alexandria database"}, "ground_state": {"method": "r²SCAN", "program": "dft", "energy_above_hull_meV_per_atom": 38, "magnetic_order": "ferromagnetic", "kind_of_order_is_decided_in_this_method": false}, "notes_on_the_results": {"notes": ["The free electrons' plasma energy is 4.01 eV (4.1 across c and 3.8 along c). The mean ε₁ first rises through zero at 3.07 eV, but with an ε₂ of 8.0 that is too damped to count as a plasmon. The lowest zero that is sharp, or has little loss, is the plasmon at 19.36 eV.", "The mean ε₂ of the transitions between bands is already over 1 at 0.3 eV, the lowest energy that is looked at, so no onset is given. A clear window, in which it stays under 1 just above the plasmon, is looked for only where the plasmon lies under 5 eV.", "At 633 nm, depending on the polarisation, it reflects 61% across c and 56% along c, a contrast of 6 points by the unrounded values.", "The absorption of a small sphere of it in water has no strong, clear peak between 0.5 and 5 eV, but rises to 50 μm² per μm³ by 5 eV. The sphere's plasmon needs ε₁ near −3.5 and a small ε₂.", "From 5.30 eV to 5.76 eV, ε₁ is negative for one polarisation and positive for another, and that is the widest of several such stretches. But to count as hyperbolic it has to be larger in size than ε₂ in both, and no such range is 0.05 eV wide. Within that stretch it comes nearest at 5.52 eV, where ε is 1.4 + 8.0i across c and −0.51 + 6.9i along c.", "The remaining notes are on the crystal's structure and ground state.", "The magnetic order is undecided, since the lowest states are too close to rank with confidence. DFT often gives a metal weak moments that the real one lacks, so this one's may not be real."]}, "run_times": {"this_property": ["r²SCAN single point with independent-particle optics (7 atoms, 1,024 k-points, 111 bands, k·p interpolation between the k-points, spin-polarised): 3.1 min on 4 vCPUs (AMD EPYC)."]}}